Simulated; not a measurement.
{"series": "Monolayers with Mg on the site of a cation beside H as an adatom", "what_changes": "the host", "about": "These values are gathered from the members' own records, and the series may have further members that aren't given here. A pair of members is compared in the methods that have both. The methods disagree on it if two put it in opposite orders, each by more than any stated margin, and it's otherwise too close to tell if one is within that margin. Signs are counted likewise. A percentage is null where the mean size is within the margin. Agreement between methods doesn't show that they're right.", "quantities": [{"quantity": "the neutral defect's formation energy, with every element from its own phase, in eV", "methods_and_checks": ["Plane-wave DFT, of single defects or pairs in free-standing monolayers, in cells of 72 to 252 sites at Γ, with no spin–orbit coupling. Each charge's lowest shape and spin was searched for, and charged cells are corrected to a lone defect. HSE06, r²SCAN+rVV10 and rev-vdW-DF2 are relaxed on their own lattices. The screened hybrid, whose exact exchange follows the sheet's screening, is a single point on HSE06's structure. X_Y is X on a site of Y, v a vacancy, ad an adatom and i an interstitial. The levels missed their lab check, by about 15% of the gap against 12 that were measured on substrates, and ordered those no better than chance. HSE06's type of doping was right in 24 of 26 cases. No formation energy was checked against a measurement."], "members": [{"member": "Mg_B–H_ad in h-BN", "note": "The defect bends or strains the whole cell, so its energies depend on the cell's size, and a substrate would change them.", "HSE06": 3.84, "r²SCAN+rVV10": 3.65, "rev-vdW-DF2": 3.56}, {"member": "Mg_In–H_ad in InSe", "note": "At the charge 0 the same atoms were 0.8 eV lower as another defect, in HSE06, which isn't counted.", "HSE06": 0.05, "r²SCAN+rVV10": 0.09, "rev-vdW-DF2": -0.11}, {"member": "Mg_Sn–H_ad in SnS₂", "HSE06": -0.28, "r²SCAN+rVV10": -0.28, "rev-vdW-DF2": -0.39}], "agreement": {"margin": 0.1, "all methods": {"on_each_member's_sign": {"agree": 2, "disagree": 0, "too_close_to_tell": 1}, "on_each_pair's_order": {"agree": 3, "disagree": 0}}, "r²SCAN+rVV10 against HSE06": {"on_each_member's_sign": {"agree": 2, "disagree": 0, "too_close_to_tell": 1}, "on_each_pair's_order": {"agree": 3, "disagree": 0}, "mean_difference": -0.05, "mean_absolute_difference_as_percent_of_the_mean_size": 5.5, "mean_absolute_difference_in_changes_between_members_as_percent_of_their_mean_size": 5.6}, "rev-vdW-DF2 against HSE06": {"on_each_member's_sign": {"agree": 2, "disagree": 0, "too_close_to_tell": 1}, "on_each_pair's_order": {"agree": 3, "disagree": 0}, "mean_difference": -0.183, "mean_absolute_difference_as_percent_of_the_mean_size": 13.2, "mean_absolute_difference_in_changes_between_members_as_percent_of_their_mean_size": 4.1}}}, {"quantity": "the (+1/0) level, in eV above the middle of each method's own gap", "methods_and_checks": ["Plane-wave DFT, of single defects or pairs in free-standing monolayers, in cells of 72 to 252 sites at Γ, with no spin–orbit coupling. Each charge's lowest shape and spin was searched for, and charged cells are corrected to a lone defect. HSE06, r²SCAN+rVV10 and rev-vdW-DF2 are relaxed on their own lattices. The screened hybrid, whose exact exchange follows the sheet's screening, is a single point on HSE06's structure. X_Y is X on a site of Y, v a vacancy, ad an adatom and i an interstitial. The levels missed their lab check, by about 15% of the gap against 12 that were measured on substrates, and ordered those no better than chance. HSE06's type of doping was right in 24 of 26 cases. No formation energy was checked against a measurement."], "members": [{"member": "Mg_B–H_ad in h-BN", "note": "HSE06's gap is 5.67 eV.", "HSE06": -3.16, "screened hybrid": -3.03, "r²SCAN+rVV10": -3.04, "rev-vdW-DF2": -2.65}, {"member": "Mg_In–H_ad in InSe", "note": "HSE06's gap is 2.27 eV. At the charge 0 the same atoms were 0.8 eV lower as another defect, in HSE06, which isn't counted.", "HSE06": -0.94, "screened hybrid": -0.94, "r²SCAN+rVV10": -1.04, "rev-vdW-DF2": -0.88}, {"member": "Mg_Sn–H_ad in SnS₂", "note": "HSE06's gap is 2.52 eV. In HSE06 the charge 0 is never the lowest (negative U).", "HSE06": -0.25, "screened hybrid": -0.41, "r²SCAN+rVV10": -0.53, "rev-vdW-DF2": -0.35}], "agreement": {"margin": 0.1, "all methods": {"on_each_member's_sign": {"agree": 3, "disagree": 0}, "on_each_pair's_order": {"agree": 3, "disagree": 0}}, "screened hybrid against HSE06": {"on_each_member's_sign": {"agree": 3, "disagree": 0}, "on_each_pair's_order": {"agree": 3, "disagree": 0}, "mean_difference": -0.01, "mean_absolute_difference_as_percent_of_the_mean_size": 6.7, "mean_absolute_difference_in_changes_between_members_as_percent_of_their_mean_size": 10.0}, "r²SCAN+rVV10 against HSE06": {"on_each_member's_sign": {"agree": 3, "disagree": 0}, "on_each_pair's_order": {"agree": 3, "disagree": 0}, "mean_difference": -0.0867, "mean_absolute_difference_as_percent_of_the_mean_size": 11.5, "mean_absolute_difference_in_changes_between_members_as_percent_of_their_mean_size": 13.7}, "rev-vdW-DF2 against HSE06": {"on_each_member's_sign": {"agree": 3, "disagree": 0}, "on_each_pair's_order": {"agree": 3, "disagree": 0}, "mean_difference": 0.157, "mean_absolute_difference_as_percent_of_the_mean_size": 15.4, "mean_absolute_difference_in_changes_between_members_as_percent_of_their_mean_size": 21.0}}}, {"quantity": "the (0/-1) level, in eV above the middle of each method's own gap", "methods_and_checks": ["Plane-wave DFT, of single defects or pairs in free-standing monolayers, in cells of 72 to 252 sites at Γ, with no spin–orbit coupling. Each charge's lowest shape and spin was searched for, and charged cells are corrected to a lone defect. HSE06, r²SCAN+rVV10 and rev-vdW-DF2 are relaxed on their own lattices. The screened hybrid, whose exact exchange follows the sheet's screening, is a single point on HSE06's structure. X_Y is X on a site of Y, v a vacancy, ad an adatom and i an interstitial. The levels missed their lab check, by about 15% of the gap against 12 that were measured on substrates, and ordered those no better than chance. HSE06's type of doping was right in 24 of 26 cases. No formation energy was checked against a measurement."], "members": [{"member": "Mg_B–H_ad in h-BN", "note": "HSE06's gap is 5.67 eV.", "HSE06": 1.58, "screened hybrid": 1.79, "r²SCAN+rVV10": 1.22, "rev-vdW-DF2": 1.35}, {"member": "Mg_In–H_ad in InSe", "note": "HSE06's gap is 2.27 eV. At the charge -1 the carrier is lower when spread over the cell in HSE06, where a higher state that holds it is counted. At the charge 0 the same atoms were 0.8 eV lower as another defect, in HSE06, which isn't counted. At the charge -1 the same atoms were 0.6 eV lower as another defect, in r²SCAN+rVV10's rough search, which isn't counted.", "HSE06": 1.51, "screened hybrid": 1.51, "r²SCAN+rVV10": 1.38, "rev-vdW-DF2": 1.38}, {"member": "Mg_Sn–H_ad in SnS₂", "note": "HSE06's gap is 2.52 eV. In HSE06 the charge 0 is never the lowest (negative U).", "HSE06": -0.41, "screened hybrid": -0.42, "r²SCAN+rVV10": -0.42, "rev-vdW-DF2": -0.25}], "agreement": {"margin": 0.1, "all methods": {"on_each_member's_sign": {"agree": 3, "disagree": 0}, "on_each_pair's_order": {"agree": 2, "disagree": 1}}, "screened hybrid against HSE06": {"on_each_member's_sign": {"agree": 3, "disagree": 0}, "on_each_pair's_order": {"agree": 2, "disagree": 0, "too_close_to_tell": 1}, "mean_difference": 0.0667, "mean_absolute_difference_as_percent_of_the_mean_size": 6.3, "mean_absolute_difference_in_changes_between_members_as_percent_of_their_mean_size": 11.1}, "r²SCAN+rVV10 against HSE06": {"on_each_member's_sign": {"agree": 3, "disagree": 0}, "on_each_pair's_order": {"agree": 2, "disagree": 0, "too_close_to_tell": 1}, "mean_difference": -0.167, "mean_absolute_difference_as_percent_of_the_mean_size": 14.3, "mean_absolute_difference_in_changes_between_members_as_percent_of_their_mean_size": 17.6}, "rev-vdW-DF2 against HSE06": {"on_each_member's_sign": {"agree": 3, "disagree": 0}, "on_each_pair's_order": {"agree": 2, "disagree": 0, "too_close_to_tell": 1}, "mean_difference": -0.0667, "mean_absolute_difference_as_percent_of_the_mean_size": 14.9, "mean_absolute_difference_in_changes_between_members_as_percent_of_their_mean_size": 19.6}}}]}